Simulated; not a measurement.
{"material": "amorphous SiO₂/largely crystalline HfO₂ with an oxide layer of 75% Ce and 25% V", "family": "dipole layers between amorphous silica and largely crystalline hafnia", "design": {"dopant": "V", "codopant": "Ce", "share": 75}, "added_cations_1e14_per_cm2": {"Ce": 5.44, "V": 1.81}, "method": "Learned potentials made this structure. NEP89 quenched the two films, and PET-MAD relaxed them, and then, with every mass set to 25 u, melted the middle of the stack at 5000 K, held it at 3200 K for 4.5 ps, cooled it to 1400 K in 9 ps and then to 100 K, and relaxed it. r²SCAN at 500 eV (PAW, Γ point, dipole correction) then relaxed it for up to 12 steps, towards 0.12 eV/Å. Atoms tagged 0 stayed where the potentials put them, and those tagged 2 moved as one body. The undoped stacks' and crystalline oxides' values were calculated beforehand in the DFT code, with the same PAW files. A threshold shift is the vacuum step of a blank, which is the same stack with a layer of HfO₂, less this stack's.", "check_against_measurements": "This method missed its check: for six elements, differences between mean shifts were 0.32 V off, where 0.25 was allowed and predicting no change gives 0.44. That supports a large change's direction, and not its size. The other quantities are unchecked. No measured shift was compared for Ce. No measured shift was compared for V.", "limits": "There is no silicon channel, gate metal or fixed charge, and the layer was put at the interface by hand. The potentials have no explicit long-range electrostatics. PET-MAD's energies favour large dipoles more than r²SCAN's do, so it probably exaggerates differences between layers. The slab's free faces can set its gap. The melt's height is fixed by an assumed volume for each oxide, which the added thickness mostly repeats.", "note": "This is one small glass. Its step scatters from glass to glass by 0.6 to 1.2 V, depending on the layer, so only the mean of many is a prediction. A state's shares are as the DFT code divides it among the atoms, and another division would give other shares.", "zero_of_the_shifts": "The blank only adds HfO₂ to HfO₂, which should shift nothing, yet its vacuum step lies 0.26 ± 0.05 V from that of the stack with no layer, for an unknown cause. So the zero of these shifts is unsure by about that much, and those from the blank were mostly more negative than the measured ones.", "threshold_shift_of_all_cells_V": {"mean": -0.461, "standard_error": 0.061, "cells": 122, "mean_from_the_stack_with_no_layer": -0.198}, "r2SCAN": {"vacuum_step_hafnia_less_silica_eV": -0.931, "slab_gap_eV": 1.564, "highest_filled_state_shares": {"O": 0.95, "Si": 0.0, "Hf": 0.05, "Ce": 0.0, "V": 0.0}, "lowest_empty_state_shares": {"O": 0.04, "Si": 0.0, "Hf": 0.0, "Ce": 0.96, "V": 0.0}, "threshold_shift_V": -0.484, "largest_force_left_eV_per_angstrom": 0.097, "dopants": {"Ce": {"effective_coordination_number": 5.05, "oxygen_bond_angstrom": 2.226, "share_of_its_oxygens_on_Si": 0.3, "share_of_its_oxygens_on_Hf": 0.35}, "V": {"effective_coordination_number": 3.85, "oxygen_bond_angstrom": 1.711, "share_of_its_oxygens_on_Si": 0.12, "share_of_its_oxygens_on_Hf": 0.38}}, "Si_O_Si_bridges": 44, "oxygens_on_one_Si": 8, "O_O_bonds": 0}, "structure_from_the_learned_potentials": {"cell_angstrom": [10.5, 10.5, 30.0], "elements": "O O O O O Si Si O Si Si Si O Si Si O O O Si O Si Si O O Si Si Si O O O O O Si O O O O O O O O Si O O O Si O O O O O O O O Si O O O Si Si O Si Si Si O Si O Si O O O O O Hf O O O Hf O Hf O O O O O O O Hf O O O Hf Hf O O O O Hf O O O O O O Hf Hf O Hf O Hf O O Hf O O Hf Hf O O Hf O Hf O Hf O Hf O Hf O O Hf O Hf O O Hf O O O O O O O Hf Hf Ce Ce O O V O O O O O O O O O O O Ce V Ce Ce O Ce O O O", "tags": "1010110000001111001011010011000100110011101000010101110010110100101101102112222212121122122122212121111111122221112221122112111222121212212112111111111111111111111111111", "positions_angstrom": [[9.844, 7.354, 10.746], [6.463, 9.793, 5.381], [8.574, 5.852, 12.453], [7.145, 3.904, 5.762], [6.793, 5.309, 13.986], [9.287, 0.787, 9.113], [5.062, 9.721, 6.219], [4.737, 3.018, 6.305], [2.286, 0.317, 6.299], [1.471, 7.931, 7.568], [6.609, 5.971, 8.654], [3.157, 4.156, 8.035], [2.09, 5.53, 11.892], [9.679, 5.832, 11.298], [1.248, 8.093, 9.144], [2.974, 4.429, 12.715], [5.326, 6.929, 8.28], [5.747, 4.28, 6.497], [3.06, 9.063, 15.584], [3.699, 2.698, 7.495], [0.202, 8.651, 10.224], [4.652, 2.921, 11.359], [3.79, 0.089, 5.663], [3.884, 3.068, 12.831], [8.681, 3.822, 6.33], [6.807, 9.943, 8.648], [9.772, 9.876, 9.749], [8.853, 6.986, 14.732], [4.597, 8.189, 6.109], [6.177, 4.528, 8.047], [0.676, 4.201, 8.674], [3.848, 2.053, 10.188], [8.748, 3.639, 7.95], [8.982, 10.395, 5.442], [0.516, 5.221, 11.987], [6.603, 5.957, 10.271], [1.889, 9.407, 7.01], [8.011, 6.479, 7.933], [9.763, 2.159, 9.859], [7.658, 0.791, 9.038], [2.156, 4.196, 9.294], [4.516, 2.015, 8.714], [5.002, 9.386, 17.16], [9.978, 0.842, 7.658], [9.97, 1.032, 6.042], [5.452, 10.163, 7.758], [8.366, 7.775, 5.619], [2.395, 2.795, 10.096], [2.732, 6.909, 7.315], [2.328, 7.042, 12.385], [0.962, 0.732, 5.434], [1.29, 0.566, 18.746], [3.611, 0.526, 10.681], [1.739, 8.539, 12.736], [9.45, 2.54, 5.683], [2.49, 1.681, 7.172], [8.07, 10.222, 12.131], [7.912, 9.303, 5.96], [6.67, 9.568, 11.701], [6.444, 9.3, 10.097], [9.066, 6.73, 6.674], [8.398, 5.571, 14.073], [4.341, 6.862, 6.97], [4.889, 5.607, 6.065], [3.808, 0.226, 12.266], [9.337, 5.275, 5.992], [9.734, 3.65, 9.201], [6.704, 8.157, 12.521], [0.046, 7.358, 7.004], [2.504, 5.411, 10.311], [9.185, 4.759, 10.22], [7.828, 9.237, 7.594], [9.544, 9.346, 23.079], [4.058, 5.835, 20.965], [4.024, 2.322, 20.88], [0.156, 0.596, 22.8], [6.875, 7.596, 24.17], [5.724, 2.346, 24.609], [4.284, 2.344, 23.09], [2.916, 9.338, 24.552], [9.284, 9.282, 20.964], [0.472, 5.847, 24.615], [4.688, 6.998, 13.838], [5.724, 5.85, 24.609], [4.873, 0.653, 15.084], [9.266, 2.399, 20.958], [6.876, 4.097, 24.175], [2.914, 5.841, 24.563], [6.746, 9.318, 20.694], [0.157, 4.095, 22.803], [9.541, 2.347, 23.082], [2.608, 7.593, 20.454], [2.879, 0.595, 22.604], [5.404, 4.094, 22.793], [2.915, 2.337, 24.568], [1.54, 5.847, 20.705], [9.542, 5.847, 23.078], [5.404, 10.388, 12.402], [0.472, 2.344, 24.619], [9.156, 7.745, 18.969], [6.556, 7.586, 18.814], [6.912, 2.411, 15.88], [4.499, 2.326, 17.037], [5.242, 2.366, 19.205], [0.046, 5.854, 19.178], [6.699, 2.382, 20.729], [0.004, 9.381, 19.238], [5.406, 7.593, 22.784], [4.287, 5.842, 23.089], [2.882, 7.582, 22.604], [8.163, 2.35, 24.547], [7.861, 7.617, 20.512], [6.728, 5.832, 20.688], [1.16, 7.6, 18.925], [1.624, 7.592, 24.189], [1.622, 4.091, 24.195], [8.132, 4.096, 22.59], [9.852, 2.141, 17.15], [5.251, 5.829, 19.304], [8.132, 0.6, 22.59], [6.873, 0.597, 24.173], [9.286, 5.852, 20.843], [2.595, 0.576, 20.496], [8.163, 9.347, 24.54], [2.583, 4.098, 20.454], [1.488, 2.299, 20.678], [7.795, 0.606, 20.504], [2.879, 4.084, 22.611], [0.473, 9.344, 24.616], [4.289, 9.343, 23.081], [9.257, 0.585, 19.183], [1.624, 0.592, 24.191], [9.346, 0.536, 14.844], [0.16, 7.597, 22.795], [7.829, 4.062, 20.5], [5.724, 9.346, 24.603], [8.164, 5.85, 24.542], [4.02, 9.346, 20.897], [8.134, 7.594, 22.588], [6.501, 4.033, 18.8], [7.056, 5.8, 16.742], [5.402, 0.596, 22.788], [10.49, 2.308, 19.248], [5.297, 9.313, 19.177], [3.142, 0.161, 16.827], [5.867, 6.114, 12.326], [6.4, 0.638, 18.965], [9.085, 4.346, 14.827], [5.316, 2.223, 15.53], [1.482, 9.372, 20.692], [0.556, 8.58, 13.802], [7.27, 8.958, 15.342], [3.234, 1.577, 12.997], [9.642, 5.844, 17.29], [3.909, 0.547, 18.958], [4.814, 3.284, 14.127], [1.34, 0.89, 15.794], [4.03, 7.502, 19.015], [9.136, 3.951, 18.974], [1.133, 4.097, 18.937], [8.182, 7.506, 16.928], [10.236, 0.658, 16.262], [5.067, 8.729, 14.921], [8.907, 9.104, 13.83], [10.018, 9.612, 17.077], [8.337, 4.04, 16.83], [3.096, 9.446, 12.938], [1.106, 9.228, 11.409], [3.999, 4.179, 19.018]]}, "structure_after_r2SCAN": {"cell_angstrom": [10.5, 10.5, 30.0], "elements": "O O O O O Si Si O Si Si Si O Si Si O O O Si O Si Si O O Si Si Si O O O O O Si O O O O O O O O Si O O O Si O O O O O O O O Si O O O Si Si O Si Si Si O Si O Si O O O O O Hf O O O Hf O Hf O O O O O O O Hf O O O Hf Hf O O O O Hf O O O O O O Hf Hf O Hf O Hf O O Hf O O Hf Hf O O Hf O Hf O Hf O Hf O Hf O O Hf O Hf O O Hf O O O O O O O Hf Hf Ce Ce O O V O O O O O O O O O O O Ce V Ce Ce O Ce O O O", "tags": "1010110000001111001011010011000100110011101000010101110010110100101101102112222212121122122122212121111111122221112221122112111222121212212112111111111111111111111111111", "positions_angstrom": [[9.845, 7.35, 10.794], [6.463, 9.793, 5.381], [8.617, 5.797, 12.493], [7.145, 3.904, 5.762], [6.916, 5.35, 14.128], [9.294, 0.781, 9.118], [5.062, 9.721, 6.219], [4.737, 3.018, 6.305], [2.286, 0.317, 6.299], [1.471, 7.931, 7.568], [6.609, 5.971, 8.654], [3.157, 4.156, 8.035], [2.127, 5.479, 11.91], [9.708, 5.81, 11.316], [1.239, 8.085, 9.147], [2.993, 4.36, 12.732], [5.326, 6.929, 8.28], [5.747, 4.28, 6.497], [3.304, 9.019, 15.558], [3.699, 2.698, 7.495], [0.209, 8.639, 10.244], [4.668, 2.889, 11.359], [3.79, 0.089, 5.663], [3.933, 3.017, 12.85], [8.681, 3.822, 6.33], [6.807, 9.943, 8.648], [9.792, 9.873, 9.76], [9.075, 6.929, 14.758], [4.597, 8.189, 6.109], [6.177, 4.528, 8.047], [0.676, 4.201, 8.674], [3.853, 2.03, 10.19], [8.748, 3.639, 7.95], [8.982, 10.395, 5.442], [0.547, 5.191, 11.991], [6.64, 5.959, 10.266], [1.889, 9.407, 7.01], [8.011, 6.479, 7.933], [9.764, 2.158, 9.86], [7.664, 0.791, 9.034], [2.158, 4.17, 9.296], [4.516, 2.015, 8.714], [5.208, 9.265, 17.197], [9.978, 0.842, 7.658], [9.97, 1.032, 6.042], [5.452, 10.163, 7.758], [8.366, 7.775, 5.619], [2.394, 2.76, 10.084], [2.732, 6.909, 7.315], [2.366, 6.991, 12.396], [0.962, 0.732, 5.434], [1.54, 0.434, 18.819], [3.644, 0.501, 10.683], [1.814, 8.497, 12.744], [9.45, 2.54, 5.683], [2.49, 1.681, 7.172], [8.148, 10.197, 12.141], [7.912, 9.303, 5.96], [6.746, 9.54, 11.708], [6.497, 9.279, 10.102], [9.066, 6.73, 6.674], [8.531, 5.531, 14.135], [4.341, 6.862, 6.97], [4.889, 5.607, 6.065], [3.883, 0.186, 12.26], [9.337, 5.275, 5.992], [9.734, 3.646, 9.201], [6.796, 8.137, 12.542], [0.046, 7.358, 7.004], [2.529, 5.368, 10.325], [9.199, 4.76, 10.224], [7.828, 9.237, 7.594], [9.772, 9.205, 23.15], [4.285, 5.697, 21.027], [4.258, 2.177, 20.946], [0.384, 0.455, 22.871], [7.103, 7.454, 24.241], [5.952, 2.205, 24.68], [4.512, 2.203, 23.161], [3.144, 9.196, 24.623], [9.517, 9.135, 21.029], [0.7, 5.705, 24.686], [4.771, 6.952, 13.77], [5.952, 5.708, 24.68], [5.104, 0.579, 15.084], [9.494, 2.268, 21.02], [7.104, 3.955, 24.246], [3.142, 5.7, 24.634], [6.978, 9.176, 20.748], [0.385, 3.953, 22.874], [9.769, 2.205, 23.153], [2.849, 7.452, 20.527], [3.106, 0.453, 22.675], [5.632, 3.953, 22.864], [3.143, 2.195, 24.639], [1.768, 5.705, 20.768], [9.77, 5.705, 23.149], [5.483, 10.373, 12.376], [0.7, 2.202, 24.69], [9.405, 7.616, 19.022], [6.805, 7.448, 18.855], [7.104, 2.405, 15.787], [4.744, 2.235, 17.05], [5.494, 2.236, 19.283], [0.298, 5.708, 19.248], [6.93, 2.246, 20.788], [0.256, 9.241, 19.326], [5.633, 7.451, 22.855], [4.515, 5.701, 23.16], [3.11, 7.441, 22.675], [8.391, 2.209, 24.618], [8.102, 7.478, 20.576], [6.959, 5.7, 20.758], [1.408, 7.46, 18.996], [1.852, 7.45, 24.26], [1.85, 3.95, 24.266], [8.36, 3.955, 22.661], [10.073, 2.004, 17.214], [5.495, 5.69, 19.378], [8.36, 0.459, 22.661], [7.1, 0.456, 24.244], [9.516, 5.713, 20.896], [2.841, 0.444, 20.566], [8.391, 9.206, 24.611], [2.824, 3.954, 20.529], [1.718, 2.159, 20.76], [8.033, 0.467, 20.573], [3.107, 3.943, 22.682], [0.701, 9.203, 24.687], [4.517, 9.201, 23.152], [9.506, 0.445, 19.263], [1.852, 0.451, 24.262], [9.548, 0.42, 14.924], [0.388, 7.456, 22.866], [8.07, 3.93, 20.565], [5.952, 9.205, 24.674], [8.392, 5.709, 24.613], [4.259, 9.22, 20.95], [8.362, 7.453, 22.658], [6.748, 3.905, 18.864], [7.355, 5.678, 16.787], [5.63, 0.455, 22.859], [10.734, 2.172, 19.335], [5.537, 9.177, 19.243], [3.398, 0.093, 16.885], [6.0, 6.04, 12.381], [6.655, 0.499, 19.014], [9.247, 4.283, 14.82], [5.503, 2.172, 15.507], [1.723, 9.236, 20.768], [0.683, 8.554, 13.864], [7.48, 8.846, 15.361], [3.304, 1.52, 13.026], [9.91, 5.713, 17.334], [4.16, 0.433, 19.008], [4.908, 3.236, 14.119], [1.567, 0.77, 15.867], [4.276, 7.369, 19.088], [9.386, 3.818, 19.03], [1.382, 3.949, 19.001], [8.457, 7.394, 16.985], [10.461, 0.525, 16.327], [5.264, 8.642, 14.948], [9.027, 9.055, 13.814], [10.274, 9.486, 17.141], [8.622, 3.915, 16.876], [3.178, 9.389, 12.886], [1.103, 9.185, 11.45], [4.245, 4.032, 19.094]]}, "run_times": ["melt and quench of 2 cells with the learned potential PET-MAD, 64 runs (169 atoms): 2,076 to 7,426 s each on 4 vCPUs (AMD EPYC, Intel Xeon).", "r²SCAN relaxation, 126 runs (169 atoms): 527 to 4,284 s each on 16 vCPUs (AMD EPYC, Intel Xeon).", "HSE06 single point, 4 runs (169 atoms): 1,064 to 1,341 s each on 16 vCPUs (AMD EPYC, Intel Xeon).", "r²SCAN relaxation, with no result as it passed its time limit: 21,604 s on 16 vCPUs (Intel Xeon)."]}